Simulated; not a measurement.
{"formula": "Rb8Fe2O7", "space_group": "P2_1/c", "property": "surface energy and band edges", "of": {"face": "(1 1 0)", "terminations": ["half a plane of Rb, with Rb at 0.17 Å and O at 0.33 Å beneath it as cut", "half a plane of Rb, with Rb at 0.19 Å and O at 0.44 Å beneath it as cut"]}, "method": {"name": "r²SCAN+U (U = 2.5 eV on Fe) on a slab", "program": "dft"}, "notes": ["The cut leaves half of one plane on each side, and a face that ends in a whole plane can have very different values.", "The cut breaks 14.1 Rb–O (2.71 to 3.06 Å) and 0.8 Fe–O (1.95 Å) bonds per nm², for the two new faces together.", "The slab's two sides differ, so its energy and stress are their means, and any pair of numbers is in the order of the terminations.", "With a U, the d or f electrons at a face may have several states, and no other was sought.", "The slab is bare and stoichiometric. A learned potential (PET-OMat) chose its cut and starting positions, from which r²SCAN+U relaxed it, with its middle held.", "The remaining notes are on the crystal's structure and ground state.", "In our tests on oxides, the gap in r²SCAN with a U missed measured ones by 0.5 eV on average, and was about as often too wide as too narrow.", "r²SCAN+U can choose the wrong magnetic order, or give one to a crystal that really has none."], "caution": "Some of these results are doubtful; see the notes after them.", "values": {"mean_surface_energy_J_per_m2": null, "ionisation_energy_eV": null, "electron_affinity_eV": null}, "structure": {"cell": {"a": 6.975, "b": 17.394, "c": 6.916, "beta": 118.98}, "sites": [["Rb", "4e", 0.2188, 0.1904, 0.4533], ["Rb", "4e", 0.2293, 0.5046, 0.9601], ["Rb", "4e", 0.235, 0.7109, 0.9507], ["Rb", "4e", 0.3623, 0.0806, 0.0051], ["Fe", "4e", 0.142, 0.5965, 0.5012], ["O", "2a", 0, 0, 0], ["O", "4e", 0.0425, 0.1763, 0.9956], ["O", "4e", 0.1651, 0.6042, 0.2398], ["O", "4e", 0.4197, 0.5997, 0.7586]], "relaxed_in": "r²SCAN+U (U = 2.5 eV on Fe)", "starting_structure": "a calculated one from the Materials Project", "slab": {"atoms": 204, "thickness_A": 17.3, "surface_cell": {"a": 13.83, "b": 18.74, "gamma": 79.6}}}, "ground_state": {"method": "r²SCAN+U", "program": "dft", "energy_above_hull_meV_per_atom": 0, "magnetic_order": "antiferromagnetic"}, "notes_on_the_results": {"notes": ["The slab, or the cell that it's set against, may not have kept the crystal's state of spins and orbitals, since the slab has under a quarter of that cell's gap. So its figures are unreliable, and none is given as a value."], "on_the_method": {"known_error": "None applies, since it gives no value."}}, "run_times": {"this_property": ["The learned potential PET-OMat, first guess at the structure, which DFT may not use (68 atoms): 13 s on 4 vCPUs (Intel Xeon).", "The learned potential PET-OMat, screening and relaxations of candidate slabs, 6 runs: from 14 s (at most 96 atoms) to 11 min (at most 200 atoms, 6 faces) on 16 vCPUs, summing to 28 min.", "r²SCAN+U relaxation in a fixed cell, 6 runs (spin-polarised, cell with vacuum): from 4.2 min (68 atoms, 6 k-points, 6 steps) to 19 min (136 atoms, 2 k-points, 11 steps) on 16 vCPUs (Intel Xeon), summing to 68 min.", "r²SCAN+U relaxation in a fixed cell, 5 runs (spin-polarised, cell with vacuum): from 11 min (204 atoms, 4 k-points, 7 steps) to 47 min (204 atoms, 4 k-points, 14 steps) on 32 vCPUs, summing to 2.3 h.", "r²SCAN+U single point, 18 runs (spin-polarised): from 35 s (68 atoms, 6 k-points, cell with vacuum) to 26 min (204 atoms, 4 k-points, cell with vacuum) on 16 vCPUs, summing to 3.0 h.", "r²SCAN+U single point, 7 runs (spin-polarised, cell with vacuum): from 12 min (204 atoms, 6 k-points) to 90 min (204 atoms, 12 k-points) on 32 vCPUs (Intel Xeon), summing to 5.0 h.", "r²SCAN+U single point with band energies, 2 runs (6 k-points, spin-polarised): 61 s (68 atoms, bands at 1 k-point) and 15 min (136 atoms, bands at 17 k-points, cell with vacuum) on 16 vCPUs (Intel Xeon).", "r²SCAN+U single point with band energies, 3 runs (204 atoms, 6 k-points, spin-polarised, cell with vacuum): from 23 min to 43 min (both of those: bands at 10 k-points) on 32 vCPUs (Intel Xeon), summing to 94 min.", "HSE06 single point with band energies (68 atoms, 4 k-points, bands at 1 k-point, spin-polarised): 4.2 min on 32 vCPUs (AMD EPYC).", "HSE06 single point, 3 runs (2 k-points, spin-polarised, cell with vacuum): from 2.9 min (68 atoms) to 24 min (136 atoms) on 16 vCPUs, summing to 37 min.", "HSE06 single point, out of memory, 2 runs (136 atoms, spin-polarised, cell with vacuum): 19 s (4 k-points) and 25 s (2 k-points) on 16 vCPUs.", "Together these used 374 vCPU-hours.", "These runs were for 5 cuts of its faces together."]}}